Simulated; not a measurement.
{"formula": "CuAgZn", "space_group": "P4/nmm", "property": "relaxed structure and formation energy", "method": {"name": "r²SCAN", "program": "dft", "known_error": "On alloys and other crystals with few anions or none in our tests, it missed measured formation enthalpies by 0.05 eV per atom and volumes by 1.5% on average. Its competing phases and elements may have used any of our builds. Put on one zero, their energies agreed within 0.13 meV per atom in nine of ten, but about one magnetic run in fifty ended in another state."}, "notes": ["A learned potential took the relaxation's first steps, and DFT finished it. No distortion of lower symmetry was looked for, except any that an order of spins or orbitals brings, so the crystal may be unstable against one.", "The hull is built from a list of measured and predicted phases of these elements, in the same method. Most of those were relaxed by a learned potential and then loosely by DFT, which in a few left the potential's cell as it was.", "In our tests the cohesive energies of 22 transition metals missed by 0.4 eV per atom on average, and a compound carries its elements' errors in proportion.", "The states at the Fermi level are averaged over about 0.1 eV.", "The formation energy is relative to fcc Cu, fcc Ag and hcp Zn.", "Our list of phases has no other structure of this formula, so none was compared."], "values": {"formation_energy_eV_per_atom": -0.049, "energy_above_hull_meV_per_atom": 24, "cohesive_energy_eV_per_atom": 2.79, "band_gap_eV": 0.0, "states_at_fermi_level_per_eV_per_atom": 0.24, "unenhanced_sommerfeld_coefficient_mJ_per_K2_per_mol_of_atoms": 0.58, "density_g_per_cm3": 9.3, "volume_Å3_per_atom": 14.09, "magnetic_order": "none", "dimensions_of_bonding": 3, "is_polar": false, "nearest_neighbours_Å": {"Cu–Cu": 2.49, "Cu–Zn": 2.51, "Ag–Zn": 2.73}, "neighbours": {"Cu": "4 Cu at 2.49 Å and 5 Zn (4 at 2.51 and 1 at 2.71 Å)", "Ag": "4 Zn at 2.73 Å and 8 Ag (4 at 2.91 and 4 at 2.97 Å)", "Zn": "5 Cu (4 at 2.51 and 1 at 2.71 Å), 4 Ag at 2.73 Å and 4 Zn at 2.97 Å"}, "shortest_distances_of_other_pairs_Å": {"Cu–Ag": 3.11}, "lowest_mixture_of_other_formulas": [{"formula": "Cu5Zn8", "space_group": "I-43m", "share_of_atoms": 0.456, "formation_energy_eV_per_atom": -0.126, "structure_is_from": "the Materials Project"}, {"formula": "Ag", "share_of_atoms": 0.333}, {"formula": "Cu3Zn", "space_group": "Pm-3m", "share_of_atoms": 0.21, "formation_energy_eV_per_atom": -0.076, "structure_is_by_analogy": true}], "energy_above_that_mixture_meV_per_atom": 24}, "structure": {"origin_choice": 2, "cell": {"a": 2.972, "c": 9.569}, "sites": [["Cu", "2c", 0.25, 0.25, 0.0702], ["Ag", "2c", 0.25, 0.25, 0.3948], ["Zn", "2c", 0.25, 0.25, 0.7873]], "relaxed_in": "r²SCAN", "before_relaxation": {"source": "a calculated one from the Alexandria database", "space_group": "P4/nmm", "origin_choice": 2, "cell": {"a": 2.942, "c": 10.253}, "sites": [["Cu", "2c", 0.25, 0.25, 0.0686], ["Ag", "2c", 0.25, 0.25, 0.3961], ["Zn", "2c", 0.25, 0.25, 0.7865]]}}, "notes_on_the_results": {"notes": ["No lower state came from starting with parallel spins."]}, "run_times": {"relaxation_and_ground_state": ["The learned potential PET-MAD, first guess at the structure, which DFT may not use (6 atoms): 12 s on 4 vCPUs (Intel Xeon).", "r²SCAN single point, 5 runs (6 atoms): from 5 s (392 k-points, light settings) to 10 s (392 k-points, spin-polarised, light settings) on 4 vCPUs (AMD EPYC), summing to 39 s.", "r²SCAN relaxation (6 atoms, 486 k-points, 4 steps): 11 s on 4 vCPUs (AMD EPYC).", "r²SCAN relaxation (6 atoms, 1,014 k-points, 9 steps): 11 s on 16 vCPUs (AMD EPYC).", "r²SCAN single point with band energies (6 atoms, 512 k-points, bands at 247 k-points): 16 s on 4 vCPUs (AMD EPYC).", "Together these used 8.1 vCPU-minutes."]}}